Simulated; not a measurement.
{"formula": "BeCr2O4", "space_group": "Pnma", "property": "a calculation that gave no result", "of": {"calculation": "magnetocrystalline anisotropy", "settings": {"functional": "r2SCAN", "self-consistent": false}}, "method": {"name": "magnetocrystalline anisotropy, for the crystal as relaxed in r²SCAN+U (U = 1 eV on Cr)", "program": "dft"}, "notes": ["The remaining notes are on the crystal's structure and ground state.", "In our tests on oxides, the gap in r²SCAN with a U missed measured ones by 0.5 eV on average, and was about as often too wide as too narrow.", "r²SCAN+U can choose the wrong magnetic order, or give one to a crystal that really has none."], "structure": {"cell": {"a": 9.821, "b": 5.668, "c": 4.559}, "sites": [["Be", "4c", 0.0927, 0.25, 0.4303], ["Cr", "4a", 0, 0, 0], ["Cr", "4c", 0.2689, 0.25, 0.9968], ["O", "4c", 0.0928, 0.25, 0.7751], ["O", "4c", 0.4392, 0.25, 0.2278], ["O", "8d", 0.1631, 0.0231, 0.2593]], "relaxed_in": "r²SCAN+U (U = 1 eV on Cr)", "starting_structure": "a calculated one from the Materials Project"}, "ground_state": {"method": "r²SCAN+U", "program": "dft", "energy_above_hull_meV_per_atom": 0, "magnetic_order": "antiferromagnetic"}, "notes_on_the_results": {"notes": ["The anisotropy is not settled, since the spins' response to spin–orbit coupling comes out unstable. An unstable response may be the method's fault, or the calculated collinear order may be no minimum."]}, "run_times": {"this_calculation": ["r²SCAN single point with force-theorem magnetic anisotropy, stopped by an error, 3 runs (28 atoms, 40 k-points, spin-polarised): 58 s to 1.7 min each on 16 vCPUs (AMD EPYC), summing to 3.8 min."]}}